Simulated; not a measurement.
{"material": "amorphous Ca₅₅Mg₄₅", "nominal_atomic_percent": {"Ca": 55.0, "Mg": 45.0}, "how_its_cells_were_made": "The learned potential PET-MAD-S 1.6 cooled 6 melts of about 100 atoms (starting temperature 1300 to 1400 K) at 14 to 15 K/ps, with its pressure corrected to DFT's, to 45% of their starting temperature, and then to 300 K in a few ps. VASP, in r²SCAN at one k-point, without spin, then relaxed each glass's atoms and volume at 0 K. So fast a quench leaves more disorder than a real glass has, and the composition may really crystallise or unmix.", "cell": "Number 2 of 6. One cell's values scatter about the glass's.", "atoms_in_the_cell": {"Ca": 55, "Mg": 45}, "structure": {"method": "A learned potential's quench, relaxed in r²SCAN by VASP.", "cubic_cell_side_angstrom": 14.95, "positions_angstrom": {"Ca": [[2.98, 5.8, 11.42], [4.43, 5.89, 5.29], [14.73, 13.42, 1.05], [0.24, 7.29, 8.99], [5.69, 14.1, 14.27], [12.47, 0.6, 3.89], [11.68, 7.76, 14.32], [11.32, 0.16, 0.32], [9.21, 10.51, 8.26], [2.04, 0.78, 13.67], [1.48, 7.84, 3.01], [9.31, 14.69, 9.3], [9.18, 6.95, 11.37], [5.15, 2.71, 7.49], [3.2, 2.28, 10.5], [14.92, 0.2, 9.87], [3.83, 11.87, 5.07], [0.94, 14.49, 4.53], [2.23, 4.38, 2.32], [8.27, 5.69, 0.21], [10.79, 13.22, 6.22], [11.61, 11.64, 14.17], [8.46, 10.13, 13.48], [3.52, 13.45, 11.28], [3.4, 0.19, 2.11], [7.79, 11.21, 3.91], [2.58, 14.5, 7.65], [5.88, 3.04, 3.27], [7.71, 6.99, 3.73], [12.49, 5.18, 11.45], [7.94, 0.91, 5.85], [11.78, 4.08, 0.3], [0.9, 11.05, 8.71], [4.54, 11.43, 8.66], [14.82, 10.76, 4.7], [5.56, 7.41, 13.39], [9.84, 3.22, 3.37], [11.69, 11.84, 2.85], [6.04, 9.06, 6.53], [12.8, 9.54, 11.11], [11.49, 7.33, 8.42], [7.96, 1.64, 0.47], [0.08, 9.7, 0.03], [6.53, 1.3, 11.43], [4.58, 3.59, 14.36], [14.8, 12.61, 12.34], [10.67, 8.91, 5.08], [2.46, 9.55, 11.95], [14.69, 2.22, 1.45], [13.64, 1.82, 12.78], [9.18, 3.88, 8.91], [9.89, 2.49, 12.35], [5.96, 5.84, 9.11], [13.33, 4.35, 7.4], [6.48, 9.22, 10.45]], "Mg": [[6.54, 14.34, 2.88], [2.73, 5.15, 8.18], [14.94, 7.08, 12.64], [2.71, 12.28, 14.45], [12.44, 12.62, 9.38], [7.69, 4.43, 5.95], [14.85, 2.77, 4.77], [2.91, 2.48, 5.0], [2.37, 6.73, 14.67], [8.49, 7.06, 7.31], [10.08, 11.79, 11.13], [5.2, 11.76, 1.64], [10.83, 6.43, 2.53], [1.08, 5.45, 5.59], [13.03, 8.52, 2.57], [6.71, 9.1, 1.17], [3.53, 8.18, 8.94], [0.27, 3.84, 10.29], [2.16, 11.37, 2.32], [1.28, 2.63, 7.56], [8.51, 12.6, 0.88], [7.03, 12.73, 6.75], [11.75, 14.34, 11.76], [5.75, 14.63, 8.67], [9.75, 9.28, 1.69], [10.89, 2.15, 6.59], [12.09, 2.03, 9.65], [4.86, 6.47, 1.7], [4.8, 0.07, 5.3], [14.1, 13.1, 6.89], [13.79, 7.57, 5.67], [6.98, 12.6, 10.98], [5.28, 10.93, 13.29], [4.64, 9.07, 3.44], [10.69, 5.5, 5.62], [3.6, 9.37, 0.48], [14.43, 6.16, 0.75], [8.9, 13.99, 13.0], [13.66, 1.01, 6.98], [13.42, 5.13, 3.56], [0.89, 4.18, 13.64], [12.79, 10.28, 7.44], [6.92, 4.53, 12.05], [2.31, 8.6, 6.22], [9.45, 14.5, 3.17]]}}, "density": {"method": "The volume that VASP's r²SCAN gave after the learned potential's quench.", "known_error": "Against 31 measured amorphous metals it was 3% high on average, and its root-mean-square error in a change was 9%.", "g_per_cm3": 1.64}, "resistivity": {"method": "Calculated by the Kubo–Greenwood formula, in r²SCAN without spin, by our plane-wave PAW DFT code, at 500 eV on a shifted 3×3×3 mesh. The formula's delta function is broadened to a half-width of 0.1 eV at 1/e of its height. The conductivity is averaged over the axes. The structure is VASP's relaxed one, with no thermal motion, so the temperature enters only by the Fermi function. Spin–orbit coupling, localisation beyond the cell, and a real sample's impurities, voids and surfaces are left out.", "known_error": "It narrowly missed our bar on 93 measured amorphous metals with under 40% of Mn, Fe and Co. It was about 10% low on average, and the root-mean-square error of the logarithm was 26% (32% among films), against 53% for one constant. By a split made afterwards, the 71 that are based on transition metals give 21% against 28%, with 83% of clearly different pairs in the right order, where our bar is 85%. All ten that measure over 300 µΩ cm came out at 0.4 to 0.7 of that. Only one of the 93 held nitrogen, and none was a boride or phosphide of an early transition metal.", "cautions": ["Some of these results are doubtful; see the notes after them."], "at_300_k_microohm_cm": 63.8, "at_other_broadenings_microohm_cm": {"0.05 eV": 62.9, "0.2 eV": 72.6, "0.4 eV": 105.0}, "notes_on_the_results": {"cautions": ["In this cell, the program found no broadening at which the conductivity is level at 300 K.", "Among the 16 checked alloys that were calculated at under 100 µΩ cm, one constant did nearly as well as this method (27% against 24%), and so good a conductor can need a larger cell."]}}, "density_of_states": {"method": "Our sums over the same levels, in r²SCAN without spin, by our plane-wave PAW DFT code, each broadened by exp(−x²/s²) with s = 0.15 eV, and counting both spins.", "known_error": "It wasn't checked against measurements. A measured Sommerfeld coefficient is larger than the bare one, by the electrons' coupling to vibrations and spins.", "at_the_fermi_level_per_ev_and_atom": 0.81}, "run_times": ["r²SCAN ground state and Kubo–Greenwood sums in our DFT code (100 atoms): 416 s on 16 vCPUs (AMD EPYC)."]}